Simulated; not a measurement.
{"property": "binding energies and charge levels of a defect pair", "host": "zinc-blende InP", "formula": "InP", "space_group": "F-43m", "defect": "Zn on a site of In next to a vacancy of P", "symbol": "Zn_In–v_P", "method": "The defects' values and the gaps are calculated by DFT, and not measured. The main ones are the hybrid HSE06's, with r²SCAN's beside them where those were obtained. The program is the DFT code, a plane-wave PAW code, at 420 eV, with one mean-value k-point in each supercell. In every functional the cell is held at r²SCAN's lattice, and the host's sites and the distances between them are r²SCAN's. At each charge r²SCAN relaxed many starts in the small cell (sites, bonds made or broken, spins and random moves), and the best of those in the main cell. HSE06 then relaxed the best few at the charges that might be stable, with further starts where a carrier might settle on one atom. In the main cell the lowest states' energies add r²SCAN's change from that k-point to a 2×2×2 mesh. Charged cells have Kumagai and Oba's correction (Phys. Rev. B 89, 195205), by our own code, with the static permittivity. Band edges are the perfect crystal's in the same functional, a hybrid's from a coarse mesh plus r²SCAN's change to a fine one, and they aren't shifted to the measured gap. As a check of the size, r²SCAN's lowest structures were relaxed again in the large cell. There is no spin–orbit coupling, dispersion term or vibrational energy. Each run's spin is collinear and fixed. Open shells with no net spin were tried only on dangling bonds in a covalent crystal, or where some moments had turned over by themselves. Holes on separate anions were mostly tried only with parallel spins, so their net spin is undecided.", "known_error": "Against 60 measured levels of pairs, most of them in Si and none a deep one in an oxide, this method's HSE06 missed by 0.09 eV on average and by at most 0.42, so close levels or spins may be in the wrong order, and 14 of the 60 came out metastable or at or beyond a band's edge. Against 18 measured binding energies HSE06 missed by 0.21 eV on average and by at most 0.74, nearly always binding too strongly. Other functionals' values weren't checked against measurements. Levels in wide-gap oxides and nitrides are probably less sure, since they move with the share of exact exchange. The large cell moved about 95% of r²SCAN's levels and bindings by 0.09 eV or less, though it tends to move a layered host's further. Searching 61 defects again, with three times the random moves, found a lower state in HSE06 for 5 of them, by 0.2 to 0.5 eV, and at 7 of 183 stable charges.", "definitions": "The two parts are nearest neighbours of their kinds of site, and an interstitial lies beside its partner or on an atom beside it. A binding energy is the separate parts' energy less the pair's, so it's positive where they attract. At a fixed charge the parts share it in the cheapest way that their counted states allow, which may leave a hole (h⁺) or an electron (e⁻) to the crystal. At a given Fermi level each has its own stable charge, and electrons come and go at that level. A neutral defect is the lowest of its neutral state and its charged ones with their carriers given to the crystal, at the band's edge or self-trapped. Each charge has the lowest sites, shape and spin that were found for it, so a level may join states on unlike sites. Levels are thermodynamic. Stable charges, structures and unlabelled values are HSE06's. A level at or just beyond an edge is of a localised state, and may lie inside the real gap, above all where HSE06's is too narrow. Another functional's values are for the same charges, from its own valence band, and may lie outside its own gap. They're left out where no such state was obtained in it, or its lowest isn't counted. A state isn't counted if a carrier has over 30% of its weight spread on the far half of the atoms, so shallow, hydrogen-like levels are missing, and such a donor or acceptor shows as charged across the gap. Nor is one in which the host breaks down at an extreme charge, by joining its anions with more holes than the parts bring or by further atoms leaving their sites, though most that have a milder charge's shape do count, as do most pairs with v_O at +2. Such states weren't searched in full. A state's energy is its cell's less the perfect cell's, with its electrons exchanged at the valence band's top and no reservoir for its atoms. Its nearest atoms are in Å from its middle. An atom's moment is the spin in its share of the cell, which can be a neighbour's dangling bond's. A small v is a vacancy.", "notes_with_values_in_HSE06_unless_they_name_another_method": [], "band_gap_eV": {"HSE06": 1.35, "r2SCAN": 1.03}, "binding_energies": {"at_fixed_charge": [{"reaction": "Zn_In(-1) + v_P(+3) → Zn_In–v_P(+2)", "binding_eV": {"HSE06": 1.26, "r2SCAN": 1.21, "r2SCAN_in_the_large_cell": 1.19}}, {"reaction": "Zn_In(-1) + v_P(+1) → Zn_In–v_P(0)", "binding_eV": {"HSE06": 0.75, "r2SCAN": 0.7, "r2SCAN_in_the_large_cell": 0.71}}], "by_fermi_level_in_HSE06": [{"fermi_level": "the valence band's top", "reaction": "Zn_In(-1) + v_P(+3) → Zn_In–v_P(+2)", "binding_eV": {"HSE06": 1.26}}, {"fermi_level": "mid-gap", "reaction": "Zn_In(-1) + v_P(+1) → Zn_In–v_P(0)", "binding_eV": {"HSE06": 0.75}}, {"fermi_level": "the conduction band's bottom", "reaction": "Zn_In(-1) + v_P(-1) → Zn_In–v_P(0) + 2 e⁻", "binding_eV": {"HSE06": 0.21}}], "between_neutral_defects_in_HSE06": {"binding_eV": {"HSE06": 1.96}, "with_their_carriers_in_the_crystal": ["Zn_In(-1)"]}}, "stable_charges_in_HSE06": [2, 0], "charge_transition_levels": [{"transition": "(+2/0)", "above_valence_band_eV": {"HSE06": 0.54, "r2SCAN": 0.21, "r2SCAN_in_the_large_cell": 0.2}, "below_conduction_band_in_HSE06_eV": 0.81}], "levels_of_metastable_charges_between": [{"transition": "(+2/+1)", "above_valence_band_eV": {"HSE06": 0.78, "r2SCAN": 0.42}, "below_conduction_band_in_HSE06_eV": 0.57}, {"transition": "(+1/0)", "above_valence_band_eV": {"HSE06": 0.31, "r2SCAN": 0.0}, "below_conduction_band_in_HSE06_eV": 1.04}], "parts_alone": {"Zn_In": {"stable_charges_in_HSE06": [-1], "charge_transition_levels": []}, "v_P": {"stable_charges_in_HSE06": [3, 1, -1], "charge_transition_levels": [{"transition": "(+3/+1)", "above_valence_band_eV": {"HSE06": 0.29, "r2SCAN": -0.04, "r2SCAN_in_the_large_cell": -0.04}, "below_conduction_band_in_HSE06_eV": 1.06}, {"transition": "(+1/-1)", "above_valence_band_eV": {"HSE06": 1.08, "r2SCAN": 0.77, "r2SCAN_in_the_large_cell": 0.77}, "below_conduction_band_in_HSE06_eV": 0.27}], "levels_of_metastable_charges_between": [{"transition": "(+3/+2)", "above_valence_band_eV": {"HSE06": 0.46, "r2SCAN": 0.11, "r2SCAN_in_the_large_cell": 0.12}, "below_conduction_band_in_HSE06_eV": 0.89}, {"transition": "(+2/+1)", "above_valence_band_eV": {"HSE06": 0.11, "r2SCAN": -0.2, "r2SCAN_in_the_large_cell": -0.2}, "below_conduction_band_in_HSE06_eV": 1.24}, {"transition": "(+1/0)", "above_valence_band_eV": {"HSE06": 1.22, "r2SCAN": 0.86, "r2SCAN_in_the_large_cell": 0.85}, "below_conduction_band_in_HSE06_eV": 0.13}, {"transition": "(0/-1)", "above_valence_band_eV": {"HSE06": 0.95, "r2SCAN": 0.69, "r2SCAN_in_the_large_cell": 0.68}, "below_conduction_band_in_HSE06_eV": 0.4}]}}, "states": [{"method": "HSE06, with r²SCAN's change to the finer mesh in its energy", "charge": 2, "stable_for_fermi_levels_eV": [0.0, 0.54], "net_spin_μB": 0, "structure": "One Zn lies 0.60 Å from a 4-fold site of In, with 3 P at 2.34 Å. A 4-fold site of P is empty, 3.16 Å from the Zn.", "energy_eV": {"HSE06": 3040.203}, "of_which_Kumagai_Oba_correction_eV": 0.211, "nearest_atoms": ["Zn 0.91 -0.91 0.91", "P -0.86 -2.00 2.00", "P 2.00 -2.00 -0.86", "P 2.00 0.86 2.00", "In 0.92 2.73 -2.73", "In -2.73 2.73 0.92", "In -2.73 -0.93 -2.73"]}, {"method": "HSE06, with r²SCAN's change to the finer mesh in its energy", "charge": 1, "stable_for_fermi_levels_eV": null, "net_spin_μB": 1, "structure": "One Zn lies 0.55 Å from a 4-fold site of In, with 3 P at 2.35 Å. A 4-fold site of P is empty, 3.11 Å from the Zn. Its largest moments, in μB, are 0.22 on In, 0.21 on In and 0.18 on In.", "energy_eV": {"HSE06": 3040.981}, "of_which_Kumagai_Oba_correction_eV": 0.018}, {"method": "HSE06, with r²SCAN's change to the finer mesh in its energy", "charge": 0, "stable_for_fermi_levels_eV": [0.54, 1.35], "net_spin_μB": 0, "structure": "One Zn lies 0.55 Å from a 4-fold site of In, with 3 P at 2.35 Å. A 4-fold site of P is empty, 3.11 Å from the Zn. Of the host's other atoms, these have drawn together: In–In from 4.18 to 3.26 Å.", "energy_eV": {"HSE06": 3041.29}, "of_which_Kumagai_Oba_correction_eV": 0, "nearest_atoms": ["Zn 0.90 -0.90 0.89", "In 0.24 2.06 -2.30", "In -2.06 -0.24 -2.30", "P 2.02 -2.02 -0.84", "P 2.01 0.83 2.02", "P -0.83 -2.01 2.02", "In -2.59 2.59 0.77"], "next_state_found": {"method": "HSE06, with r²SCAN's change to the finer mesh in its energy", "higher_by_eV": {"HSE06": 0.04}, "net_spin_μB": 0, "structure": "One Zn lies 0.55 Å from a 4-fold site of In, with 3 P at 2.35 Å. A 4-fold site of P is empty, 3.11 Å from the Zn."}}, {"method": "HSE06, with r²SCAN's change to the finer mesh in its energy", "charge": -1, "stable_for_fermi_levels_eV": null, "net_spin_μB": 1, "structure": "One Zn lies 0.53 Å from a 4-fold site of In, with 3 P at 2.35 Å. A 4-fold site of P is empty, 3.09 Å from the Zn. Of the host's other atoms, these have drawn together: In–In from 4.18 to 3.16 Å. Its largest moments, in μB, are 0.38 on In.", "energy_eV": {"HSE06": 3042.746}, "of_which_Kumagai_Oba_correction_eV": 0.148}, {"method": "HSE06, with r²SCAN's change to the finer mesh in its energy", "charge": -2, "stable_for_fermi_levels_eV": null, "net_spin_μB": 0, "structure": "One Zn lies 0.53 Å from a 4-fold site of In, with 3 P at 2.35 to 2.36 Å. A 4-fold site of P is empty, 3.08 Å from the Zn. Of the host's other atoms, these have drawn together: In–In from 4.18 to 3.04 Å and In–In from 4.18 to 3.01 Å.", "energy_eV": {"HSE06": 3044.345}, "of_which_Kumagai_Oba_correction_eV": 0.461}], "search": {"charges_tried": [-4, -3, -2, -1, 0, 1, 2, 3, 4], "r2SCAN_relaxations_in_the_small_cell": 379, "r2SCAN_relaxations_in_the_main_cell": 71, "HSE06_relaxations": 12}, "host_crystal": {"lattice": "relaxed in r²SCAN", "primitive_cell_Å": ["2.9536 -2.9536 0.0000", "-2.9536 0.0000 -2.9536", "2.9536 2.9536 0.0000"], "atoms_Å": ["In 0.0000 0.0000 0.0000", "P 1.4768 -1.4768 -1.4768"], "static_permittivity_in_r2SCAN_xx_yy_zz": [12.7, 12.7, 12.7], "supercells": {"small": {"atoms": 64, "nearest_image_Å": 11.8}, "main": {"atoms": 216, "nearest_image_Å": 17.7, "matrix": [[-3, -6, -3], [-3, 0, 3], [-3, 0, -3]], "k_point": [0.23, -0.23, -0.25]}, "large": {"atoms": 512, "nearest_image_Å": 23.6}}}, "run_times": ["search of many r²SCAN relaxations, four at a time, in the small cell, 14 runs (63 to 64 atoms): 786 to 2,061 s each on 16 vCPUs (AMD EPYC).", "r²SCAN relaxation, in the main cell, 73 runs: 4 to 17 s each on one H100.", "HSE06 band edges, in the primitive cell (2 atoms): 10 s on 32 vCPUs (AMD EPYC).", "r²SCAN band edges, in the primitive cell, 2 runs (2 atoms): 5 to 24 s each on 32 vCPUs (AMD EPYC).", "HSE06 relaxation, in the main cell, 13 runs: 12 to 42 s each on one H100.", "r²SCAN single point, in the main cell on 2×2×2 k-points, 21 runs: 8 to 15 s each on one H100.", "r²SCAN single point, in the main cell, 8 runs: 4 to 7 s each on one H100.", "r²SCAN relaxation, in the large cell, 4 runs: 12 to 38 s each on one H100."]}